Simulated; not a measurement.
{"material": "amorphous SiO₂/largely crystalline HfO₂ with an oxide layer of Li, at 3.6×10¹⁴ cations/cm²", "family": "thinner and thicker dipole layers between amorphous silica and largely crystalline hafnia", "design": {"dopant": "Li", "codopant": null, "share": 50, "cations": 4}, "added_cations_1e14_per_cm2": {"Li": 3.63}, "method": "Learned potentials made this structure. NEP89 quenched the two films, and PET-MAD relaxed them, and then, with every mass set to 25 u, melted the middle of the stack at 5000 K, held it at 3200 K for 4.5 ps, cooled it to 1400 K in 9 ps and then to 100 K, and relaxed it. r²SCAN at 500 eV (PAW, Γ point, dipole correction) then relaxed it for up to 12 steps, towards 0.12 eV/Å. Atoms tagged 0 stayed where the potentials put them, and those tagged 2 moved as one body. The undoped stacks' and crystalline oxides' values were calculated beforehand in the DFT code, with the same PAW files. A threshold shift is the vacuum step of a blank, which is the same stack with a layer of HfO₂, less this stack's. The blank's layer has as many cations as this one. What HSE06 adds to the blank is taken from a blank with eight. No cell was tested for whether bonds still join the silica to the hafnia.", "check_against_measurements": "At this dose the method failed its check. With La, Al and Y, mean shifts from the blank were 0.165 V off, where predicting no shift gives 0.166, though the three came out in the measured order. From the stack with no layer, which wasn't the check's zero, they were 0.05 V off. The measured values were interpolated or scaled from other doses, and the other elements and quantities are unchecked at this one. No measured shift was compared for Li.", "limits": "There is no silicon channel, gate metal or fixed charge, and the layer was put at the interface by hand. The potentials have no explicit long-range electrostatics. PET-MAD's energies favour large dipoles more than r²SCAN's do, so it probably exaggerates differences between layers. The slab's free faces can set its gap. The melt's height is fixed by an assumed volume for each oxide, which the added thickness mostly repeats.", "note": "This is one small glass. Its step scatters from glass to glass by 0.6 to 1.2 V, depending on the layer, so only the mean of many is a prediction. A state's shares are as the DFT code divides it among the atoms, and another division would give other shares.", "zero_of_the_shifts": "The blank only adds HfO₂ to HfO₂, which should shift nothing, yet its vacuum step lies 0.21 ± 0.05 V from that of the stack with no layer, for an unknown cause. So the zero of these shifts is unsure by about that much, and those from the blank were mostly more negative than the measured ones.", "threshold_shift_of_all_cells_V": {"mean": -0.721, "standard_error": 0.085, "cells": 127, "mean_from_the_stack_with_no_layer": -0.509}, "r2SCAN": {"vacuum_step_hafnia_less_silica_eV": -1.153, "slab_gap_eV": 4.459, "highest_filled_state_shares": {"O": 0.95, "Si": 0.0, "Hf": 0.05, "Li": 0.0}, "lowest_empty_state_shares": {"O": 0.4, "Si": 0.01, "Hf": 0.59, "Li": 0.0}, "threshold_shift_V": 0.461, "largest_force_left_eV_per_angstrom": 0.108, "dopants": {"Li": {"effective_coordination_number": 3.11, "oxygen_bond_angstrom": 1.984, "share_of_its_oxygens_on_Si": 0.57, "share_of_its_oxygens_on_Hf": 0.79}}, "Si_O_Si_bridges": 44, "oxygens_on_one_Si": 9, "O_O_bonds": 0}, "structure_from_the_learned_potentials": {"cell_angstrom": [10.5, 10.5, 27.0], "elements": "O Si O O Si O O O O O O O Si Si O O Si Si O O Si O O O O O O Si Si O Si Si O Si Si Si O Si O O O Si Si O O O O O Si Si O O Si Si O O O O O O Si O O O O Si O O O O Si O O O O Hf O O Hf O O O O O O O Hf O O O O O O Hf O O O O Hf O O O Hf Hf O O Hf Hf O O O O O O O O Hf O Hf O Hf Hf O Hf O Hf O Hf O Hf Hf O Hf O O Hf O Hf Hf O O Hf O Hf Li O Li Li Li O", "tags": "111010100010011100000100100111111011000101011111000100100001010010110010122222112211112221212122112212111122211111121222122221212111212122211211111111", "positions_angstrom": [[4.237, 4.164, 13.277], [1.901, 6.818, 11.202], [0.091, 1.838, 11.481], [10.174, 3.996, 5.395], [6.783, 1.485, 11.516], [6.128, 1.006, 5.872], [5.573, 1.6, 10.298], [4.032, 7.667, 8.496], [0.287, 7.834, 7.71], [8.171, 8.088, 8.06], [2.295, 8.186, 10.48], [9.475, 1.37, 5.786], [5.433, 10.312, 6.767], [3.145, 4.325, 9.713], [9.678, 8.56, 10.033], [9.941, 9.662, 12.278], [9.619, 8.668, 8.46], [2.504, 10.096, 7.028], [2.319, 4.42, 5.773], [2.261, 8.677, 6.226], [0.765, 8.012, 6.166], [6.87, 7.013, 10.102], [1.303, 0.606, 6.655], [10.314, 9.224, 5.555], [8.368, 7.48, 12.184], [5.412, 8.695, 6.449], [7.575, 3.194, 5.696], [0.054, 4.082, 16.233], [4.954, 9.526, 12.001], [4.505, 4.372, 10.625], [6.849, 7.05, 11.711], [9.756, 0.792, 12.457], [10.232, 4.056, 9.993], [4.936, 7.294, 7.192], [5.325, 4.29, 12.046], [0.792, 3.251, 10.954], [6.409, 2.52, 7.999], [6.594, 1.3, 9.06], [6.242, 6.45, 7.639], [2.175, 3.053, 10.094], [8.523, 5.543, 8.618], [9.709, 8.201, 11.588], [10.264, 0.127, 6.439], [7.838, 1.193, 10.123], [1.225, 4.038, 12.324], [2.762, 6.652, 12.566], [6.302, 5.603, 12.21], [5.898, 8.224, 12.285], [9.132, 2.937, 6.103], [0.816, 5.0, 6.027], [6.099, 10.469, 8.25], [2.24, 5.636, 10.143], [6.217, 2.586, 6.374], [9.75, 4.507, 8.492], [1.092, 4.344, 17.47], [9.269, 3.171, 7.707], [0.504, 5.069, 7.625], [4.152, 6.164, 6.315], [0.719, 6.55, 5.462], [4.537, 9.458, 10.434], [3.755, 4.588, 6.546], [9.61, 5.497, 16.061], [2.544, 9.824, 8.62], [3.454, 4.271, 8.11], [0.378, 7.085, 11.748], [7.463, 6.754, 8.632], [6.282, 2.955, 12.246], [5.842, 0.343, 12.431], [3.888, 0.28, 6.626], [4.923, 3.544, 6.047], [3.405, 8.787, 9.499], [9.679, 10.195, 7.902], [9.31, 9.002, 15.795], [2.819, 2.212, 19.585], [0.093, 2.204, 19.78], [4.223, 7.453, 20.075], [2.851, 0.455, 21.536], [8.102, 0.455, 21.537], [2.842, 8.267, 14.269], [10.442, 1.048, 13.925], [0.087, 5.7, 19.784], [8.097, 3.954, 21.551], [4.109, 4.159, 17.912], [6.366, 9.374, 15.846], [1.364, 0.58, 17.163], [4.573, 2.029, 15.283], [9.47, 3.95, 20.076], [2.847, 3.952, 21.546], [0.412, 0.449, 21.595], [0.9, 4.018, 14.854], [2.81, 5.698, 19.588], [3.251, 4.931, 15.703], [8.06, 5.698, 19.59], [8.004, 5.815, 17.476], [8.069, 2.214, 19.59], [0.093, 9.198, 19.777], [6.75, 0.395, 17.954], [4.076, 7.283, 17.832], [1.56, 2.203, 21.168], [8.099, 7.451, 21.541], [1.41, 6.705, 14.704], [5.658, 7.458, 21.605], [5.316, 7.624, 16.301], [10.29, 0.402, 15.844], [1.564, 7.473, 17.453], [6.329, 2.642, 16.927], [4.223, 3.954, 20.075], [6.811, 2.206, 21.172], [5.339, 9.203, 19.784], [3.641, 9.5, 12.94], [3.848, 9.289, 15.915], [6.294, 5.506, 16.257], [9.347, 7.398, 17.857], [8.205, 0.76, 15.802], [4.315, 7.071, 14.69], [0.408, 7.452, 21.6], [4.981, 3.888, 16.12], [5.663, 0.454, 21.598], [9.475, 7.449, 20.073], [5.656, 3.954, 21.604], [7.932, 9.354, 17.385], [4.228, 0.456, 20.072], [2.847, 7.451, 21.543], [6.807, 5.703, 21.176], [5.344, 2.207, 19.783], [8.14, 2.044, 17.463], [5.336, 5.706, 19.789], [2.477, 9.485, 17.411], [2.817, 9.202, 19.587], [2.658, 5.635, 17.53], [0.107, 7.469, 16.097], [8.749, 3.99, 17.982], [1.559, 9.199, 21.168], [1.301, 9.177, 15.472], [8.069, 9.202, 19.588], [5.338, 0.606, 16.521], [0.405, 3.95, 21.602], [9.48, 0.45, 20.07], [6.809, 9.203, 21.17], [3.998, 0.334, 17.936], [9.379, 0.352, 17.958], [1.555, 5.698, 21.172], [6.891, 7.58, 17.612], [2.363, 5.029, 13.829], [4.799, 2.002, 13.43], [8.173, 1.163, 12.552], [1.572, 2.232, 18.119], [7.535, 10.259, 14.33], [0.334, 2.878, 13.593], [9.938, 2.56, 16.325]]}, "structure_after_r2SCAN": {"cell_angstrom": [10.5, 10.5, 27.0], "elements": "O Si O O Si O O O O O O O Si Si O O Si Si O O Si O O O O O O Si Si O Si Si O Si Si Si O Si O O O Si Si O O O O O Si Si O O Si Si O O O O O O Si O O O O Si O O O O Si O O O O Hf O O Hf O O O O O O O Hf O O O O O O Hf O O O O Hf O O O Hf Hf O O Hf Hf O O O O O O O O Hf O Hf O Hf Hf O Hf O Hf O Hf O Hf Hf O Hf O O Hf O Hf Hf O O Hf O Hf Li O Li Li Li O", "tags": "111010100010011100000100100111111011000101011111000100100001010010110010122222112211112221212122112212111122211111121222122221212111212122211211111111", "positions_angstrom": [[4.32, 4.004, 13.211], [1.937, 6.758, 11.169], [0.128, 1.766, 11.429], [10.174, 3.996, 5.395], [6.84, 1.424, 11.487], [6.128, 1.006, 5.872], [5.583, 1.551, 10.308], [4.032, 7.667, 8.496], [0.287, 7.834, 7.71], [8.171, 8.088, 8.06], [2.309, 8.147, 10.476], [9.475, 1.37, 5.786], [5.433, 10.312, 6.767], [3.168, 4.27, 9.702], [9.7, 8.512, 10.025], [10.002, 9.567, 12.259], [9.619, 8.668, 8.46], [2.504, 10.096, 7.028], [2.319, 4.42, 5.773], [2.261, 8.677, 6.226], [0.765, 8.012, 6.166], [6.852, 7.002, 10.089], [1.303, 0.606, 6.655], [10.314, 9.224, 5.555], [8.4, 7.397, 12.144], [5.412, 8.695, 6.449], [7.575, 3.194, 5.696], [0.175, 3.891, 16.153], [4.995, 9.47, 11.985], [4.546, 4.301, 10.592], [6.875, 6.992, 11.692], [9.825, 0.7, 12.416], [10.246, 4.028, 9.981], [4.936, 7.294, 7.192], [5.4, 4.205, 11.992], [0.817, 3.19, 10.9], [6.409, 2.52, 7.999], [6.594, 1.3, 9.06], [6.242, 6.45, 7.639], [2.193, 2.991, 10.032], [8.523, 5.543, 8.618], [9.747, 8.117, 11.566], [10.264, 0.127, 6.439], [7.861, 1.181, 10.089], [1.296, 3.957, 12.26], [2.818, 6.555, 12.509], [6.342, 5.538, 12.177], [5.934, 8.168, 12.269], [9.132, 2.937, 6.103], [0.816, 5.0, 6.027], [6.099, 10.469, 8.25], [2.268, 5.582, 10.113], [6.217, 2.586, 6.374], [9.75, 4.507, 8.492], [1.208, 4.169, 17.388], [9.269, 3.171, 7.707], [0.504, 5.069, 7.625], [4.152, 6.164, 6.315], [0.719, 6.55, 5.462], [4.553, 9.432, 10.428], [3.755, 4.588, 6.546], [9.724, 5.292, 15.96], [2.544, 9.824, 8.62], [3.454, 4.271, 8.11], [0.41, 6.996, 11.715], [7.463, 6.754, 8.632], [6.413, 2.912, 12.188], [5.9, 0.281, 12.414], [3.888, 0.28, 6.626], [4.923, 3.544, 6.047], [3.405, 8.781, 9.498], [9.679, 10.195, 7.902], [9.424, 8.805, 15.73], [2.94, 2.002, 19.477], [0.214, 1.994, 19.672], [4.344, 7.243, 19.967], [2.972, 0.245, 21.428], [8.224, 0.246, 21.429], [2.946, 8.114, 14.211], [10.546, 0.94, 13.86], [0.208, 5.49, 19.676], [8.218, 3.744, 21.443], [4.237, 3.949, 17.811], [6.452, 9.221, 15.73], [1.476, 0.395, 17.098], [4.639, 1.848, 15.188], [9.591, 3.741, 19.968], [2.968, 3.742, 21.438], [0.533, 0.239, 21.487], [1.049, 3.827, 14.791], [2.931, 5.488, 19.48], [3.373, 4.754, 15.625], [8.181, 5.488, 19.482], [8.117, 5.61, 17.367], [8.191, 2.004, 19.482], [0.215, 8.988, 19.668], [6.861, 0.218, 17.853], [4.215, 7.058, 17.724], [1.682, 1.993, 21.06], [8.221, 7.241, 21.433], [1.534, 6.528, 14.669], [5.779, 7.248, 21.497], [5.43, 7.438, 16.179], [10.409, 0.204, 15.765], [1.685, 7.292, 17.375], [6.455, 2.431, 16.769], [4.344, 3.745, 19.967], [6.933, 1.996, 21.064], [5.46, 8.993, 19.676], [3.695, 9.431, 12.934], [3.937, 9.051, 15.848], [6.409, 5.304, 16.151], [9.469, 7.167, 17.768], [8.33, 0.574, 15.691], [4.41, 6.879, 14.575], [0.529, 7.242, 21.492], [5.089, 3.699, 16.02], [5.784, 0.245, 21.49], [9.596, 7.239, 19.964], [5.777, 3.744, 21.496], [8.02, 9.177, 17.263], [4.35, 0.246, 19.964], [2.969, 7.241, 21.435], [6.928, 5.494, 21.068], [5.465, 1.997, 19.675], [8.257, 1.857, 17.35], [5.457, 5.496, 19.681], [2.58, 9.302, 17.338], [2.938, 8.992, 19.479], [2.786, 5.452, 17.438], [0.21, 7.28, 16.042], [8.865, 3.792, 17.874], [1.681, 8.989, 21.06], [1.388, 9.005, 15.399], [8.19, 8.992, 19.48], [5.448, 0.443, 16.431], [0.527, 3.74, 21.494], [9.601, 0.241, 19.962], [6.931, 8.993, 21.062], [4.114, 0.128, 17.837], [9.489, 0.154, 17.844], [1.677, 5.488, 21.064], [7.018, 7.39, 17.467], [2.46, 4.898, 13.779], [4.77, 1.9, 13.34], [8.232, 1.045, 12.518], [1.679, 2.06, 18.02], [7.528, 10.346, 14.127], [0.499, 2.727, 13.506], [10.07, 2.368, 16.246]]}, "run_times": ["melt and quench of 2 cells with the learned potential PET-MAD, 64 runs (150 atoms): 2,123 to 4,184 s each on 4 vCPUs (AMD EPYC, Intel Xeon).", "r²SCAN relaxation, 127 runs (150 atoms): 63 to 584 s each on 16 vCPUs (AMD EPYC, Intel Xeon).", "HSE06 single point, 4 runs (150 atoms): 293 to 664 s each on 16 vCPUs (AMD EPYC)."]}